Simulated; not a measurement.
{"formula": "ZrTi2Te6", "space_group": "P-31m", "property": "one free layer's structure and bands, and the energy to peel it off the crystal", "method": {"name": "r²SCAN+rVV10", "program": "dft", "known_error": "In our tests its exfoliation energies lay within the wide scatter of measurements for three crystals and 35% under the one measurement for a fourth, and of gapless layers only graphene has been compared, whose work function it put 0.3 eV too low."}, "notes": ["The layer's values leave out spin–orbit coupling.", "The shortest contact between the crystal's layers is Te–Te.", "The layer was relaxed with about 14 Å of vacuum between its images, keeping its symmetry, and wasn't tested for distortions or unstable vibrations. Its cell is converged to about 0.3% by its stress, with any steps made between relaxations in fixed cells.", "The space group and the ground state are the bulk crystal's, as are the sizes of the errors in the later notes, though their warnings about the method hold for the layer too."], "values": {"exfoliation_energy_meV_per_Å2": 22.0, "exfoliation_energy_meV_per_atom": 95, "layer_band_gap_eV": 0.0, "layer_states_at_fermi_level_per_eV_per_atom": 0.41, "layer_work_function_eV": 4.98, "layer_magnetic_order": "none", "layer_thickness_between_outermost_nuclei_Å": 3.46, "layer_strain_when_freed_percent": -0.3, "layer_spacing_in_the_crystal_Å": 6.63, "shortest_contact_between_layers_Å": 3.81}, "structure": {"free_layer": {"layer_group_in_its_standard_setting": "p-31m", "cell": {"a": 6.666, "b": 6.666, "gamma": 120.0}, "columns": ["element", "x", "y", "height_Å"], "atoms": [["Zr", 0.0, 0.0, 0.0], ["Ti", 0.3333, 0.6667, 0.0], ["Ti", 0.6667, 0.3333, 0.0], ["Te", 0.0, 0.3451, -1.729], ["Te", 0.3451, 0.0, -1.729], ["Te", 0.6549, 0.6549, -1.729], ["Te", 0.0, 0.6549, 1.729], ["Te", 0.3451, 0.3451, 1.729], ["Te", 0.6549, 0.0, 1.729]], "relaxed_in": "r²SCAN+rVV10"}, "bulk_crystal": {"cell": {"a": 6.687, "c": 6.629}, "sites": [["Zr", "1a", 0, 0, 0], ["Ti", "2c", "1/3", "2/3", 0], ["Te", "6k", 0.3444, 0, 0.2591]], "relaxed_in": "r²SCAN+rVV10", "starting_structure": "a calculated one from the Alexandria database"}}, "ground_state": {"method": "r²SCAN+rVV10", "program": "dft", "energy_above_hull_meV_per_atom": 13, "magnetic_order": "none"}, "run_times": {"this_property": ["r²SCAN+rVV10 single point, 8 runs (9 atoms): from 6 s (81 k-points, spin-polarised, cell with vacuum) to 32 s (810 k-points) on 16 vCPUs (AMD EPYC), summing to 2.2 min.", "r²SCAN+rVV10 single point, 2 runs (9 atoms, 81 k-points, cell with vacuum): 16 to 17 s each on 4 vCPUs (AMD EPYC).", "r²SCAN+rVV10 relaxation in a fixed cell, 3 runs (9 atoms, 81 k-points, cell with vacuum, 5 steps): 11 to 12 s each on 16 vCPUs (AMD EPYC), summing to 34 s.", "r²SCAN+rVV10 single point with band energies (9 atoms, 81 k-points, bands at 54 k-points, cell with vacuum): 14 s on 16 vCPUs (AMD EPYC).", "Together these used 50 vCPU-minutes."]}}